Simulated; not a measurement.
{"step": "Rh(MeCp)(chd)* + H* → Rh(chd)* + MeCpH*", "abbreviations": {"MeCpH": "1-methylcyclopentadiene, C6H8", "MeCp": "methylcyclopentadienyl, C6H7", "chd": "1,3-cyclohexadiene, C6H8"}, "face": "Rh(111)", "about": "Part of a network of reactions for the thermal atomic layer deposition of Rh on itself. The slab was cut from the crystal at rev-vdW-DF2's lattice (a = 3.811 Å), and is 6.6 Å thick, with its lowest 50% of atoms held. In rev-vdW-DF2's tests of this slab with Cl, CO and an adatom, a finer k-mesh than the energies' moved an energy of adsorption by up to 0.01 eV (0.6%), a wider cell (where the site was the same) by 0.04 eV (2.1%), and more held layers by 0.06 eV (3.0%), where the percentages are of those energies' mean size. The clean slab has no moment in rev-vdW-DF2, but r²SCAN+rVV10 has a magnetic state that is 3 meV an atom lower, which isn't used.", "method": "Plane-wave PAW DFT in our DFT code. rev-vdW-DF2 made the structures and vibrations, from starts that learned potentials proposed, and r²SCAN+rVV10, optB88-vdW and RPBE are single points on those structures. optB88-vdW is close kin to rev-vdW-DF2, so their agreement shows little, and RPBE has no dispersion, so it binds large fragments too weakly. A star marks what is adsorbed. Each fragment is alone in its cell on a clean face, where a film that grows is crowded and rough. Energies are electronic, with no zero-point energy unless they say so. The slab is Rh100, with its lowest 50 atoms held, in a cell of 1.57 nm² by 27.5 Å, with a dipole correction. Its k-mesh is 2×2 shifted for structures and 3×3 for energies, which are extrapolated from a Gaussian smearing of 0.2 eV. Each energy had a search for lower electronic states. rev-vdW-DF2's also tested for a magnet, and the other methods have spin only where it found one. Wavenumbers are with the slab held still, so by the reduced mass the stretch of a bond to one of its atoms is too low, by up to about half where that atom is much the lighter. Reactants and products are each at their lowest found, and apart, from runs that aren't among those timed here. For a metal complex that any cycle doses, a whole silane, H2, O2, O3 and N2O, that is only among the forms in which it lands from the gas. Atoms count as bonded within 1.22 times the sum of their covalent radii plus 0.1 Å, and hollows of different stacking aren't told apart.", "search": "The learned potential PET-MAD began 64 scans, and refined the lowest. Another learned potential climbed from 32 copies of the lowest tops. DFT tried 3 of the lowest paths, and a lower one may exist. Moves between sites and conformers are taken to be faster than the step. One calculator jumped between all these structures, which is the likely cause of any warning on its trajectory's energy.", "known_errors": ["Against 15 barriers of small molecules on Ru, Rh, Ir and NiAl, derived from measurements (three are those of functionals that match molecular beams, one of them RPBE), the mean absolute error was 0.41 eV (46% of the mean size) in rev-vdW-DF2, 0.50 (55%) in r²SCAN+rVV10, 0.35 (39%) in optB88-vdW and 0.16 (18%) in RPBE. On average rev-vdW-DF2 put the 7 from the gas 0.56 eV (77%) too low, the 5 splittings on the surface 0.29 eV (31%) too low and the 3 recombinations 0.28 eV (22%) too high. In rev-vdW-DF2, 29 differences between them of over 0.2 eV (0.87 on average) were 58% off, and 86% had the right sign. So rev-vdW-DF2 missed our pass mark (0.2 eV and 25%, with differences under 50% off and 85% right in sign). RPBE met it. Trends between faces are barely tested. No measured case had a halogen, a precursor or a large ligand, or was on Mo or a silicide.", "In all 26 whole reactions that were checked against tabulated enthalpies (of metal halides, carbonyls and RuO₄), all four methods put the way from the gaseous precursor to the film too far uphill, by a mean 1.6 to 1.9 eV a molecule (47% to 57% of the mean size). Their spread doesn't show this error, and how it's shared among the steps is unknown.", "A random 162 steps were searched again on PET-MAD alone, about three times as hard and from another seed. In rev-vdW-DF2 its top was over 0.1 eV lower (about 14% of a typical barrier) in 24, and that much higher in 11. Only 10 of the lower ones were converged saddles that lead to the products, and those were at most 0.5 eV lower.", "As a test of the program alone, VASP made r²SCAN+rVV10 single points on the same structures for 1099 steps of smaller fragments without spin. Its barriers differed from our DFT code's by a mean 0.004 eV (0.6% of their mean size), and by at most 0.03."], "outcome": "The top is a saddle that was converged on DFT's forces, with a negative curvature along its mode. DFT relaxations from its two sides gave the structures before and after it. Those could stop at 0.05 eV/Å, so either may be a shelf and no true minimum. It's the highest point of a path of several stages, not all of which DFT followed. The saddle's mode hardly changes the reacting Rh–C or C–H distance, so it's mainly another motion, such as a turn, a slide or an approach to the slab.", "top_above_the_reactants_eV": {"r²SCAN+rVV10": 0.99, "optB88-vdW": 0.83, "RPBE": 0.95}, "reaction_energy_eV": {"rev-vdW-DF2": -1.54, "r²SCAN+rVV10": -1.6, "optB88-vdW": -1.62, "RPBE": -1.17, "range": "0.45 eV, 30% of their mean size (0.08 eV without RPBE)", "signs": "agree"}, "rates": {"about": "By transition-state theory, at kT/h over the highest in free energy of the top and the two sides, with no tunnelling, diffusion or count of equivalent paths. Where two fragments meet, a constant is per site, and is to be multiplied by both coverages. The adsorbate's atoms vibrate harmonically on a rigid slab, with imaginary modes and those under 50 cm⁻¹ raised to that, which understates the entropy of what is loosely bound.", "°C": [200, 300, 400], "forward": {"rev-vdW-DF2_zero_point_change_to_the_top_eV": 0.07, "rev-vdW-DF2_prefactor_over_the_top_at_300_°C_per_s": "2.2e+12", "log10_rate_constant_per_s": {"rev-vdW-DF2": [2.0, 3.8, 5.1], "r²SCAN+rVV10": [1.0, 3.0, 4.3], "optB88-vdW": [2.7, 4.4, 5.6], "RPBE": [1.5, 3.4, 4.7], "range": [1.7, 1.4, 1.3], "range_without_RPBE": [1.7, 1.4, 1.3]}}, "backward": {"rev-vdW-DF2_zero_point_change_to_the_top_eV": -0.07, "rev-vdW-DF2_prefactor_over_the_top_at_300_°C_per_s": "5.0e+12", "log10_rate_constant_per_s": {"rev-vdW-DF2": [-12.5, -8.1, -5.0], "r²SCAN+rVV10": [-14.2, -9.5, -6.2], "optB88-vdW": [-12.7, -8.2, -5.1], "RPBE": [-9.1, -5.3, -2.6], "range": [5.1, 4.2, 3.6], "range_without_RPBE": [1.7, 1.4, 1.2]}}}, "in_rev-vdW-DF2": {"apart": {"Rh(MeCp)(chd)*": "C to 1 Rh (×4)", "H*": "H to 3 Rh", "Rh(chd)*": "Rh to 3 Rh", "MeCpH*": "C to 1 Rh (×4)"}, "along_the_path": {"before": {"eV_against_the_top_on_the_structures_mesh": -0.2, "parting_Rh1–C7_Å": 2.2, "forming_C13–H29_Å": 1.18, "bonded": "C to 1 Rh (×3); H to 1 Rh (×2)"}, "top": {"eV_against_the_top_on_the_structures_mesh": 0.0, "parting_Rh1–C7_Å": 2.2, "forming_C13–H29_Å": 1.13, "bonded": "C to 1 Rh (×4)"}, "after": {"eV_against_the_top_on_the_structures_mesh": -0.01, "parting_Rh1–C7_Å": 2.23, "forming_C13–H29_Å": 1.12, "bonded": "C to 1 Rh (×4)"}}, "at_the_top": {"bonds_to_the_slab_Å": {"C6–Rh(s)": [2.44], "C7–Rh(s)": [2.26], "C9–Rh(s)": [2.3], "C11–Rh(s)": [2.12]}, "own_bonds_Å": {"Rh1–C6": 2.41, "C2–C6": 1.5, "Rh1–C7": 2.2, "C6–C7": 1.45, "Rh1–C9": 2.21, "C7–C9": 1.48, "C9–C11": 1.49, "C6–C13": 1.52, "C11–C13": 1.54, "Rh1–C15": 2.1, "Rh1–C17": 2.12, "C15–C17": 1.44, "Rh1–C19": 2.16, "C17–C19": 1.42, "C19–C21": 1.51, "C21–C24": 1.54, "Rh1–C27": 2.13, "C15–C27": 1.43, "C24–C27": 1.51}, "bader_charge_e": 0.18, "bader_charges_e": {"Rh1": 0.43, "C2": 0.03, "C6": -0.12, "C7": -0.16, "C9": -0.22, "C11": -0.08, "C13": -0.01, "C15": -0.09, "C17": -0.09, "C19": -0.06, "C21": 0.06, "C24": 0.05, "C27": -0.05}, "work_function_eV": {"clean": 5.42, "with_it": 3.86}, "d_band_centre_of_the_bonded_atoms_when_clean_eV": -1.77, "largest_move_of_a_slab_atom_Å": 0.17, "wavenumbers_cm-1": "88i 24 37 50 57 77 96 103 124 142 145 223 231 244 253 317 328 356 378 424 439 499 510 557 569 580 652 730 771 789 804 814 830 836 844 861 868 880 904 919 923 952 975 976 983 993 998 1041 1049 1107 1118 1130 1167 1174 1203 1221 1239 1256 1265 1304 1326 1342 1353 1380 1385 1391 1403 1415 1422 1445 1452 2546 2764 2788 2903 2910 2916 2931 2950 2966 2982 3006 3013 3038 3040 3079 3092", "structure_Å": "Rh1 0.00 0.00 4.25; C2 1.12 -2.82 3.00; H3 0.17 -3.37 2.93; H4 1.50 -2.88 4.03; H5 1.86 -3.37 2.37; C6 0.98 -1.40 2.56; C7 -0.22 -0.70 2.18; H8 -1.23 -1.14 2.21; C9 0.08 0.74 2.17; H10 -0.67 1.56 2.21; C11 1.56 0.91 2.16; H12 1.95 1.83 2.62; C13 2.13 -0.41 2.69; H14 2.49 -0.33 3.74; C15 -0.74 0.99 5.95; H16 -0.27 1.91 6.31; C17 -0.24 -0.31 6.34; H18 0.64 -0.41 6.98; C19 -0.82 -1.41 5.66; H20 -0.32 -2.38 5.75; C21 -2.30 -1.47 5.34; H22 -2.84 -1.87 6.22; H23 -2.47 -2.20 4.53; C24 -2.85 -0.08 4.94; H25 -3.66 0.24 5.63; H26 -3.30 -0.11 3.94; C27 -1.76 0.97 4.96; H28 -2.02 1.92 4.49; H29 3.05 -0.77 2.14; Rh(s) 0.59 -1.30 0.15; Rh(s) -0.73 1.11 0.05; Rh(s) 1.95 1.11 0.09"}}, "notes": ["Rh(MeCp)(chd)* is taken as it lands from the gas, with no full bond from its Rh to the slab. A form with one may be much lower, and may be the one in which it lands on another face.", "Whatever has over nine atoms other than H is in a wider cell than the rest. Each energy is taken against its own cell's clean slab."], "run_times": ["a search for a fragment's poses with the learned potential PET-MAD (128 atoms): 1,132 s on 16 vCPUs (AMD EPYC).", "a search for a step's saddles with the learned potential PET-MAD (129 atoms): 7,421 s on 16 vCPUs (AMD EPYC).", "rev-vdW-DF2 search for a saddle and its ends in our DFT code, with the learned potential PET-MAD choosing the steps (129 atoms): 6,585 s on 16 vCPUs (AMD EPYC).", "rev-vdW-DF2 relaxation of a slab in our DFT code (100 atoms): 59 s on 16 vCPUs (AMD EPYC).", "rev-vdW-DF2 single point on a slab in our DFT code, with a search for lower electronic states, 3 runs (100 to 129 atoms): 39 to 1,311 s each on 16 vCPUs (AMD EPYC).", "r²SCAN+rVV10 single point on a slab in our DFT code, with a search for lower electronic states, 2 runs (100 to 129 atoms): 298 to 439 s each on 16 vCPUs (AMD EPYC).", "optB88-vdW single point on a slab in our DFT code, with a search for lower electronic states, 2 runs (100 to 129 atoms): 86 to 277 s each on 16 vCPUs (AMD EPYC, Intel Xeon).", "RPBE single point on a slab in our DFT code, with a search for lower electronic states, 2 runs (100 to 129 atoms): 68 to 113 s each on 16 vCPUs (AMD EPYC).", "searches for saddles and their ends with a learned potential, and not DFT (129 atoms): 9 s on one shared H100.", "rev-vdW-DF2 force constants of an adsorbate by finite differences in our DFT code, 5 runs (129 atoms): 1,345 to 2,227 s each on 16 vCPUs (AMD EPYC)."]}